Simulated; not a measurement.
{"formula": "FeGa2Al6", "space_group": "P-62m", "property": "magnetocrystalline anisotropy and orbital moments", "method": {"name": "r²SCAN with spin–orbit coupling, in the projected form, by second variation, summed by tetrahedra", "program": "dft", "known_error": "On 20 ferromagnetic metals in our tests, given their measured structures and orders, it had the measured easy direction for 16 and the anisotropy constant within a factor of two for 10, but another order can reverse its sign. r²SCAN has no unique form for spins that can tilt. On 60 random magnets with small cells, in the DFT code but with smearing, older PAW data and coarser k-meshes, the spin–orbit part in its multicollinear form, which we trust less, differed from the projected form's by a median of 21%, and had the other sign for 6. In the projected form, second variation came within 10% of self-consistent runs for 56 of the 58 of those that had both."}, "notes": ["The anisotropy is for 0 K, and includes the dipolar energy. We haven't tested the orbital moments against measurements.", "The remaining notes are on the crystal's structure and ground state.", "r²SCAN puts the magnetic metals Cr, Fe and Co too low in energy beside many of their compounds, so one that has been made can seem unstable, most of all where that element is among its competing phases.", "r²SCAN can give a metal moments that are too large, or that the real one lacks, and can choose the wrong order."], "structure": {"cell": {"a": 6.999, "c": 3.274}, "sites": [["Fe", "1a", 0, 0, 0], ["Ga", "2d", "1/3", "2/3", 0.5], ["Al", "3f", 0.362, 0, 0], ["Al", "3g", 0.7439, 0, 0.5]], "relaxed_in": "r²SCAN", "starting_structure": "a calculated one from the Alexandria database"}, "values": {"anisotropy_constant_MJ_per_m3": 0.03, "anisotropy_energy_meV_per_magnetic_atom": 0.026, "easy_axis": "c", "direction_is_clear_of_the_k_point_error": true, "orbital_moments_μB": {"spins along c": {"Fe": 0.015}, "spins along [210]": {"Fe": 0.02}}}, "ground_state": {"method": "r²SCAN", "program": "dft", "energy_above_hull_meV_per_atom": 57, "magnetic_order": "antiferromagnetic"}, "notes_on_the_results": {"notes": ["In the calculated order, spins are parallel out to 6.55 Å, and opposed in 2/3 of the Fe–Fe pairs at 7.00 Å and in 2/3 at 7.73 Å. The real crystal's pattern can be another.", "Spin–orbit coupling is added to the collinear state by second variation. In r²SCAN the spin moments within atomic spheres are Fe ±0.96 μB.", "The easiest direction is c. Spins along [210] cost 0.0258 meV per magnetic atom more, and along b, the hardest, 0.0259. The barrier between the first two is K = 0.0297 MJ/m³, to within about 0.0037 from the k-points and how they are summed. The order has less symmetry than the crystal, and this is for the domain whose spins are reversed by the shortest step along [110] and kept by that along b.", "In meV per magnetic atom, the energy along [210] less that along c is made of +0.0161 from spin–orbit coupling in second variation with smearing, +0.0050 from removing the smearing and +0.0047 from the dipolar fields between the atoms (without a sample's shape). Half the change in each element's spin–orbit energy is Fe +0.0139, Ga +0.0016, Al +0.0006. That splits what two elements cause together equally between them, and would add up to the first part if second order were exact.", "Orbital moments are means over a site's atoms, projected on orthogonalised (Löwdin) atomic orbitals, in second variation, and positive where parallel to the atom's spin.", "The dipolar part is summed over the spin density of the run without spin–orbit coupling. It leaves out each atom's field on itself, taking an atom to be all the points that lie nearest to it. With touching spheres as the atoms, it would be +0.0046 meV per magnetic atom, in place of +0.0047.", "In its projected form, r²SCAN sees the spin density only along the direction that is being tested, so a tilt of the spins away from that direction has no exchange field.", "The finest k-mesh has 1,296 points. The directions' energies are summed on it by tetrahedra, which have no smearing but converge more slowly with the k-mesh. The density, the spin and orbital moments and the elements' shares have a Gaussian smearing of 0.1 eV. The PAW data and the cutoff, of 561 eV, are the defaults of the DFT code."]}, "run_times": {"this_property": ["r²SCAN single point (18 atoms, 162 k-points, spin-polarised): 19 s on 8 vCPUs (Intel Xeon).", "NumPy and SciPy, dipolar sum over the spin density: 5 s on 8 vCPUs (Intel Xeon).", "r²SCAN single point with force-theorem magnetic anisotropy, continued from the converged state (18 atoms, 162 k-points, 1,296-point k-mesh for the non-self-consistent bands, spin-polarised): 4.5 min on 8 vCPUs (Intel Xeon).", "Together these used 39 vCPU-minutes."]}}